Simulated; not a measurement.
{"material": "amorphous SiO₂/largely crystalline HfO₂ with an oxide layer of 50% Dy and 50% Lu", "family": "dipole layers between amorphous silica and largely crystalline hafnia", "design": {"dopant": "Lu", "codopant": "Dy", "share": 50}, "added_cations_1e14_per_cm2": {"Dy": 3.63, "Lu": 3.63}, "method": "Learned potentials made this structure. NEP89 quenched the two films, and PET-MAD relaxed them, and then, with every mass set to 25 u, melted the middle of the stack at 5000 K, held it at 3200 K for 4.5 ps, cooled it to 1400 K in 9 ps and then to 100 K, and relaxed it. r²SCAN in our DFT code at 500 eV (PAW, Γ point, dipole correction) then relaxed it for up to 12 steps, towards 0.12 eV/Å. Atoms tagged 0 stayed where the potentials put them, and those tagged 2 moved as one body. The undoped stacks' and crystalline oxides' values were calculated beforehand in our DFT code, with the same PAW files. A threshold shift is the vacuum step of a blank, which is the same stack with a layer of HfO₂, less this stack's. The learned potential is poor for open 4f shells, so it melted Y in place of Dy, and only the DFT relaxation tells the two apart. There Dy is trivalent, with its 4f electrons held in the core, so their levels are left out of the gap.", "check_against_measurements": "This method missed its check: for six elements, differences between mean shifts were 0.32 V off, where 0.25 was allowed and predicting no change gives 0.44. That supports a large change's direction, and not its size. The other quantities are unchecked. Measured with Dy alone, in other stacks: about −0.25 V from a 1 nm cap, of which an unknown share reached the interface (Van Elshocht et al., Journal of Vacuum Science and Technology B 27, 209, 2009). No measured shift was compared for Lu.", "limits": "There is no silicon channel, gate metal or fixed charge, and the layer was put at the interface by hand. The potentials have no explicit long-range electrostatics. PET-MAD's energies favour large dipoles more than r²SCAN's do, so it probably exaggerates differences between layers. The slab's free faces can set its gap. The melt's height is fixed by an assumed volume for each oxide, which the added thickness mostly repeats.", "note": "This is one small glass. Its step scatters from glass to glass by 0.6 to 1.2 V, depending on the layer, so only the mean of many is a prediction. A state's shares are as our DFT code divides it among the atoms, and another division would give other shares.", "caution": "Some of these results are doubtful; see the notes after them.", "zero_of_the_shifts": "The blank only adds HfO₂ to HfO₂, which should shift nothing, yet its vacuum step lies 0.26 ± 0.05 V from that of the stack with no layer, for an unknown cause. So the zero of these shifts is unsure by about that much, and those from the blank were mostly more negative than the measured ones.", "threshold_shift_of_all_cells_V": {"mean": -0.386, "standard_error": 0.072, "cells": 128, "mean_from_the_stack_with_no_layer": -0.121}, "r2SCAN": {"vacuum_step_hafnia_less_silica_eV": 0.509, "slab_gap_eV": 4.349, "highest_filled_state_shares": {"Si": 0.0, "O": 0.94, "Hf": 0.04, "Lu": 0.02, "Dy": 0.0}, "lowest_empty_state_shares": {"Si": 0.05, "O": 0.54, "Hf": 0.31, "Lu": 0.05, "Dy": 0.05}, "threshold_shift_V": -0.905, "largest_force_left_eV_per_angstrom": 1.317, "dopants": {"Dy": {"effective_coordination_number": 6.41, "oxygen_bond_angstrom": 2.304, "share_of_its_oxygens_on_Si": 0.33, "share_of_its_oxygens_on_Hf": 0.81}, "Lu": {"effective_coordination_number": 5.82, "oxygen_bond_angstrom": 2.245, "share_of_its_oxygens_on_Si": 0.57, "share_of_its_oxygens_on_Hf": 0.52}}, "Si_O_Si_bridges": 42, "oxygens_on_one_Si": 12, "O_O_bonds": 0}, "structure_from_the_learned_potentials": {"cell_angstrom": [10.5, 10.5, 30.0], "elements": "Si O O Si Si Si Si O O Si Si O Si O O O O O O Si O O Si O O O O Si O Si O Si O O O O O O Si O O O Si O Si O Si Si O Si O Si Si O O Si O O O O O O O Si O Si O O O O O O O O O O Hf O O O O O O Hf Hf O Hf Hf Hf Hf O Hf O O Hf Hf Hf O O O O O O Hf Hf O O O O O O O Hf O O Hf O O O O O Hf O Hf O O O O O O O Hf O Hf O Hf Hf O O O Hf O Hf Hf O O Lu Dy O Lu Dy O Lu O O O O O O Dy Lu O O Dy", "tags": "11100111110010101000110110011010100010101011100001110010100110110111010111121121121111111211121121112122112111212211122121112212122112112111221111111111111111111111", "positions_angstrom": [[10.285, 10.19, 13.998], [4.344, 4.833, 10.466], [5.126, 7.233, 14.117], [3.596, 3.694, 6.654], [5.059, 10.08, 8.474], [7.293, 3.917, 12.212], [9.964, 7.157, 13.378], [7.935, 0.568, 11.623], [0.428, 4.355, 11.666], [3.854, 9.152, 11.253], [6.963, 6.134, 8.241], [6.933, 4.547, 8.532], [9.488, 0.535, 11.241], [4.485, 0.013, 5.264], [5.909, 3.163, 12.478], [4.47, 0.942, 7.778], [4.863, 9.44, 12.499], [0.477, 1.61, 7.921], [4.698, 9.013, 7.326], [1.615, 8.083, 7.113], [8.994, 6.236, 14.273], [10.175, 5.751, 9.4], [4.222, 6.594, 6.607], [7.982, 3.596, 10.785], [2.155, 3.701, 17.685], [10.227, 4.294, 7.263], [6.672, 10.283, 8.64], [5.872, 8.427, 13.312], [1.136, 0.17, 14.798], [5.058, 1.201, 6.26], [3.977, 10.084, 16.417], [3.952, 9.093, 5.862], [9.93, 10.498, 9.758], [4.401, 7.62, 5.326], [2.312, 8.982, 5.904], [0.42, 6.954, 7.04], [10.36, 10.235, 12.39], [8.428, 6.353, 7.539], [4.32, 3.367, 9.72], [5.656, 6.439, 7.349], [0.937, 6.511, 13.682], [4.059, 3.789, 8.202], [3.036, 1.341, 11.699], [3.342, 2.228, 10.364], [7.203, 3.239, 9.415], [4.502, 2.638, 5.81], [7.608, 0.792, 7.742], [0.862, 3.185, 7.738], [8.03, 2.126, 8.613], [7.698, 6.871, 11.345], [9.918, 8.587, 14.24], [0.82, 4.92, 10.196], [9.959, 5.845, 7.779], [2.048, 3.235, 6.638], [9.269, 7.137, 11.85], [10.395, 0.1, 8.175], [7.229, 6.827, 9.769], [1.39, 3.783, 9.165], [3.802, 5.15, 6.006], [2.655, 10.266, 11.412], [4.518, 9.598, 9.872], [8.996, 0.065, 7.312], [1.989, 2.306, 12.53], [3.405, 5.927, 11.235], [0.916, 9.347, 7.914], [0.452, 2.92, 12.44], [5.759, 2.635, 9.797], [3.721, 7.541, 11.265], [6.688, 1.162, 6.426], [1.991, 5.973, 10.484], [2.917, 7.122, 7.522], [7.083, 5.56, 12.149], [3.762, 10.364, 20.749], [4.076, 5.236, 19.89], [2.292, 4.485, 15.104], [6.782, 0.302, 24.736], [7.238, 3.077, 18.552], [9.181, 7.592, 21.017], [8.712, 6.079, 23.096], [1.38, 3.732, 20.208], [5.03, 4.644, 15.026], [9.976, 4.038, 22.355], [8.095, 3.748, 13.59], [5.495, 1.031, 16.627], [0.278, 4.149, 18.509], [1.861, 8.062, 17.669], [3.071, 6.374, 14.544], [5.143, 6.867, 20.263], [0.313, 2.452, 21.424], [5.309, 5.879, 23.606], [6.724, 2.106, 20.164], [5.574, 2.432, 21.879], [5.986, 6.824, 18.359], [3.622, 9.47, 23.564], [2.008, 9.509, 16.367], [10.378, 5.988, 21.757], [7.648, 7.657, 22.39], [3.98, 2.526, 20.531], [3.772, 6.272, 16.497], [2.666, 8.231, 14.977], [6.694, 4.88, 24.58], [8.625, 10.447, 19.732], [0.414, 7.58, 22.86], [5.542, 9.921, 23.546], [10.424, 0.389, 18.865], [6.49, 8.527, 20.68], [7.456, 2.745, 22.647], [6.238, 6.144, 21.781], [7.604, 1.653, 17.29], [3.659, 7.644, 21.281], [2.034, 2.542, 22.481], [10.364, 5.824, 17.237], [2.786, 0.614, 22.309], [6.107, 7.95, 23.716], [0.432, 9.154, 19.841], [7.784, 6.187, 17.645], [0.295, 5.954, 19.729], [6.427, 0.334, 21.929], [4.668, 4.166, 22.583], [10.297, 9.84, 17.143], [3.555, 6.61, 24.108], [3.008, 4.286, 21.261], [1.885, 0.783, 17.74], [6.686, 10.398, 19.928], [8.59, 9.336, 23.008], [9.934, 0.87, 22.451], [5.131, 0.628, 18.676], [8.946, 2.466, 24.686], [0.091, 2.987, 14.021], [1.882, 5.705, 22.074], [4.502, 1.356, 23.133], [3.28, 1.089, 19.329], [6.543, 9.763, 17.056], [8.224, 0.995, 23.567], [5.423, 3.254, 17.713], [10.228, 9.299, 21.798], [8.348, 4.122, 23.781], [9.9, 2.391, 19.365], [1.423, 0.957, 20.41], [3.794, 2.357, 15.782], [2.505, 7.738, 22.864], [1.5, 9.669, 22.612], [3.91, 4.277, 16.811], [0.174, 7.571, 18.542], [6.361, 1.649, 14.909], [9.031, 0.415, 14.72], [6.318, 0.813, 12.965], [0.01, 4.994, 15.236], [8.796, 7.867, 17.895], [4.104, 3.337, 13.716], [5.133, 8.097, 16.495], [7.764, 4.583, 16.3], [8.316, 9.175, 16.117], [4.232, 1.358, 12.756], [6.858, 8.01, 12.105], [10.247, 3.149, 16.667], [10.115, 2.026, 11.42], [3.447, 5.367, 12.75], [6.612, 9.444, 14.294], [1.586, 2.228, 15.887], [6.913, 5.574, 14.582], [8.337, 4.7, 18.95], [7.123, 7.224, 15.952], [8.423, 2.456, 15.373]]}, "structure_after_r2SCAN": {"cell_angstrom": [10.5, 10.5, 30.0], "elements": "Si O O Si Si Si Si O O Si Si O Si O O O O O O Si O O Si O O O O Si O Si O Si O O O O O O Si O O O Si O Si O Si Si O Si O Si Si O O Si O O O O O O O Si O Si O O O O O O O O O O Hf O O O O O O Hf Hf O Hf Hf Hf Hf O Hf O O Hf Hf Hf O O O O O O Hf Hf O O O O O O O Hf O O Hf O O O O O Hf O Hf O O O O O O O Hf O Hf O Hf Hf O O O Hf O Hf Hf O O Lu Dy O Lu Dy O Lu O O O O O O Dy Lu O O Dy", "tags": "11100111110010101000110110011010100010101011100001110010100110110111010111121121121111111211121121112122112111212211122121112212122112112111221111111111111111111111", "positions_angstrom": [[10.136, 10.283, 13.913], [4.38, 4.905, 10.397], [4.901, 7.328, 14.043], [3.596, 3.694, 6.654], [5.059, 10.08, 8.474], [7.2, 4.013, 12.125], [9.846, 7.271, 13.228], [7.815, 0.646, 11.482], [0.346, 4.38, 11.613], [3.758, 9.19, 11.21], [6.963, 6.134, 8.241], [6.933, 4.547, 8.532], [9.374, 0.6, 11.131], [4.485, 0.013, 5.264], [5.808, 3.272, 12.373], [4.47, 0.942, 7.778], [4.775, 9.542, 12.427], [0.477, 1.61, 7.921], [4.698, 9.013, 7.326], [1.615, 8.083, 7.113], [8.759, 6.493, 14.106], [10.182, 5.775, 9.386], [4.222, 6.594, 6.607], [7.934, 3.631, 10.751], [2.08, 3.603, 17.591], [10.227, 4.294, 7.263], [6.672, 10.283, 8.64], [5.702, 8.52, 13.311], [0.971, 0.314, 14.664], [5.058, 1.201, 6.26], [3.857, 10.074, 15.965], [3.952, 9.093, 5.862], [9.883, 10.46, 9.722], [4.401, 7.62, 5.326], [2.312, 8.982, 5.904], [0.42, 6.954, 7.04], [10.22, 10.358, 12.31], [8.428, 6.353, 7.539], [4.317, 3.406, 9.732], [5.656, 6.439, 7.349], [0.736, 6.463, 13.5], [4.059, 3.789, 8.202], [2.927, 1.406, 11.697], [3.324, 2.297, 10.387], [7.178, 3.232, 9.397], [4.502, 2.638, 5.81], [7.608, 0.792, 7.742], [0.862, 3.185, 7.738], [8.03, 2.126, 8.613], [7.581, 6.992, 11.289], [9.917, 8.667, 14.112], [0.819, 4.936, 10.176], [9.959, 5.845, 7.779], [2.048, 3.235, 6.638], [9.162, 7.291, 11.695], [10.395, 0.1, 8.175], [7.122, 6.927, 9.713], [1.39, 3.783, 9.165], [3.802, 5.15, 6.006], [2.586, 10.327, 11.343], [4.479, 9.615, 9.853], [8.996, 0.065, 7.312], [1.794, 2.278, 12.449], [3.424, 5.948, 11.213], [0.916, 9.347, 7.914], [0.298, 2.917, 12.315], [5.736, 2.617, 9.761], [3.682, 7.578, 11.231], [6.688, 1.162, 6.426], [2.001, 5.962, 10.478], [2.917, 7.122, 7.522], [6.967, 5.648, 12.015], [3.481, 10.47, 20.358], [3.678, 5.226, 19.406], [2.112, 4.35, 14.8], [6.406, 0.257, 24.382], [7.442, 2.929, 18.487], [8.788, 7.537, 20.69], [8.336, 6.034, 22.741], [0.994, 3.731, 19.947], [4.988, 4.766, 15.193], [9.6, 3.993, 22.0], [8.011, 3.891, 13.491], [5.327, 0.921, 16.271], [0.13, 4.304, 18.201], [1.989, 8.291, 17.585], [2.773, 6.256, 14.452], [4.762, 6.887, 19.956], [-0.067, 2.402, 21.101], [4.934, 5.834, 23.251], [6.462, 1.982, 19.827], [5.226, 2.311, 21.493], [5.551, 6.81, 18.099], [3.247, 9.425, 23.209], [1.869, 9.539, 16.094], [10.01, 5.948, 21.378], [7.273, 7.612, 22.035], [3.686, 2.624, 20.13], [3.418, 6.249, 16.407], [2.368, 8.145, 14.814], [6.319, 4.835, 24.225], [8.339, 10.359, 19.311], [0.039, 7.535, 22.505], [5.166, 9.876, 23.191], [10.236, 0.295, 18.573], [6.094, 8.49, 20.287], [7.08, 2.7, 22.292], [5.862, 6.08, 21.397], [7.322, 1.596, 17.034], [3.237, 7.622, 20.902], [1.658, 2.497, 22.126], [10.781, 5.882, 16.831], [2.411, 0.569, 21.954], [5.732, 7.904, 23.361], [0.125, 9.07, 19.54], [7.376, 6.017, 17.505], [0.118, 6.08, 19.374], [6.052, 0.289, 21.574], [4.292, 4.121, 22.228], [10.178, 9.518, 16.923], [3.18, 6.565, 23.753], [2.68, 4.28, 20.933], [1.574, 0.796, 17.42], [6.409, 10.343, 19.39], [8.215, 9.291, 22.653], [9.559, 0.825, 22.096], [4.794, 0.912, 18.23], [8.571, 2.421, 24.331], [-0.174, 2.946, 13.859], [1.507, 5.66, 21.719], [4.127, 1.311, 22.778], [2.953, 1.221, 18.95], [6.328, 9.615, 17.209], [7.848, 0.95, 23.212], [5.86, 4.105, 17.885], [9.857, 9.226, 21.481], [7.973, 4.077, 23.426], [9.546, 2.254, 19.092], [1.117, 0.943, 20.047], [3.882, 2.473, 16.058], [2.13, 7.693, 22.509], [1.125, 9.624, 22.257], [3.98, 4.433, 17.167], [0.167, 7.59, 18.074], [6.137, 1.875, 14.689], [8.818, 0.4, 14.625], [6.18, 0.897, 12.83], [-0.344, 5.006, 14.983], [8.676, 7.49, 17.532], [4.181, 3.366, 13.922], [4.764, 8.024, 16.334], [7.903, 4.767, 15.989], [8.099, 8.992, 16.03], [4.083, 1.439, 12.796], [6.761, 8.075, 12.162], [10.09, 3.19, 16.475], [10.001, 2.097, 11.194], [3.494, 5.36, 12.708], [6.41, 9.553, 14.326], [1.522, 2.389, 15.749], [6.751, 5.696, 14.403], [8.478, 4.69, 18.699], [6.785, 7.227, 15.859], [8.289, 2.472, 15.193]]}, "notes_on_the_results": {"known_limit": "Where our DFT code holds a lanthanide's 4f shell in the core, it uses pslibrary's PAW files with an added f projector. That projector was set by agreement with VASP, so a repeat in VASP isn't wholly independent. "}, "run_times": ["melt and quench of 2 cells with the learned potential PET-MAD, 64 runs (164 atoms): 3,044 to 5,144 s each on 4 vCPUs (AMD EPYC).", "r²SCAN relaxation in our DFT code, 128 runs (164 atoms): 127 to 1,263 s each on 16 vCPUs (AMD EPYC, Intel Xeon).", "HSE06 single point in our DFT code, 4 runs (164 atoms): 567 to 900 s each on 16 vCPUs (AMD EPYC)."]}